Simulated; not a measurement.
{"formula": "CsNa2", "space_group": "P6_3/mmc", "property": "electron–phonon coupling and superconductivity", "method": {"name": "Harmonic phonons and their coupling to the electrons by linear response in r²SCAN, without spin–orbit coupling, and then the isotropic Eliashberg equations, with an assumed μ* of 0.13, the conventional value (arXiv:cond-mat/9604124), which we take at the phonons' root mean square energy", "program": "dft", "known_error": "In our tests on 39 superconductors it gave 0.3 to 5.5 times the measured transition temperature, and typically 1.3 times, on 20 its λ was typically 1.5 times the value inferred from experiment, and a few metals that hardly superconduct, or don't, got transitions of up to 12 K."}, "notes": ["The mesh of phonons stands for a supercell 13 Å wide. The electrons' smearing of 0.4 eV, with which the phonons were calculated, can hide a weak charge-density wave. For the sums over the Fermi surface, the phonons and their coupling were interpolated onto a much denser mesh.", "A transition temperature of zero means that none was found down to 0.1 K."], "structure": {"cell": {"a": 7.865, "c": 13.108}, "sites": [["Cs", "4f", "1/3", "2/3", 0.0613], ["Na", "2a", 0, 0, 0], ["Na", "6h", 0.8365, 0.673, 0.25]], "relaxed_in": "r²SCAN", "starting_structure": "a calculated one from the Materials Project"}, "values": {"electron_phonon_coupling_lambda": 0.23, "lambda_by_the_element_that_moves": {"Cs": 0.08, "Na": 0.16}, "three_lowest_branches_share_of_lambda_percent": 17, "most_strongly_coupled_share_of_the_zone_that_gives_half_of_lambda_percent": 46, "superconducting_temperature_K": 0.0, "superconducting_temperature_at_other_mu_star_K": {"0.10": 0, "0.16": 0}, "superconducting_temperature_anisotropic_K": 0.0, "sommerfeld_coefficient_with_phonon_enhancement_mJ_per_K2_per_mol_of_formula_units": 4.8, "plasma_energy_eV": 2.8, "root_mean_square_fermi_speed_1e6_m_per_s": 0.55, "coupling_weighted_logarithmic_mean_phonon_energy_meV": 6.5, "coupling_weighted_root_mean_square_phonon_energy_meV": 8.5, "lambda_times_mean_square_phonon_energy_meV2": 17, "phonon_energy_below_which_half_of_lambda_lies_meV": 9.4, "highest_phonon_energy_meV": 13}, "ground_state": {"method": "r²SCAN", "program": "dft", "energy_above_hull_meV_per_atom": 2, "magnetic_order": "none"}, "notes_on_the_results": {"notes": ["With an eighth of the points on the mesh for the Fermi surface, λ comes out 1% higher. The full mesh's density of states is within 3% of the converged one. The phonons' own mesh wasn't refined. At q = (0, 0, 0.5) and q = (0.5, 0, 0.5) in the reciprocal axes of the cell that is given, where a distortion would double the primitive cell, the phonons are merely interpolated, so an instability there could be missed."]}, "run_times": {"this_property": ["r²SCAN single point (12 atoms, 18 k-points): 11 s on 4 vCPUs (Intel Xeon).", "r²SCAN relaxation, 2 runs (12 atoms, 4 steps): 5 s (75 k-points) and 10 s (196 k-points) on 16 vCPUs (AMD EPYC).", "r²SCAN DFPT electron–phonon coupling with its ground state, Boltzmann resistivity and Eliashberg equations (12 atoms, 108 k-points, 4-point q-mesh, 2,048-point fine k- and q-mesh): 56 min on 60 vCPUs (Intel Xeon).", "Together these used 56 vCPU-hours."]}}